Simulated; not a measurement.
{"formula": "Dy2NiMnO6", "space_group": "P2_1/c", "property": "lattice thermal conductivity", "of": {"temperature_K": 600}, "method": {"name": "the phonons' Boltzmann equation with three-phonon, four-phonon and isotope scattering but none by spins, and wave-like tunnelling between branches, on forces from r²SCAN+U", "program": "Our DFT code, phono3py 4.13 and FourPhonon 1.3, with our own scripts for the force constants", "known_error": "In our test of r²SCAN near 300 K on 44 crystals that are bonded in three dimensions, it lay typically 13% above single crystals' measured values and 50% above polycrystals', and one in ten was off by a factor of 2. None of those was a metal or a magnet, or held hydrogen."}, "notes": ["The crystal is taken as perfectly ordered, and any mixing of its elements on one kind of site, as in a solid solution, would usually lower the conductivity, and greatly if their masses differ widely.", "The conductivity is a mean over directions, for the perfect lattice as it is at 0 K, whether or not that survives to this temperature.", "The force constants were fitted to the forces in 70 randomly displaced supercells, with Born charges found by perturbation theory in our DFT code with PBEsol+U, on the crystal as relaxed in that, with a U of 3.9 eV on Mn and 6.2 eV on Ni.", "The forces are those of the ferromagnetic state that was calculated, at 0 K. Heat that the spins carry is left out, and so is their scattering of phonons. That scattering would lower the lattice's part, above all where the spins are disordered. In our test at 300 K, MnF₂, MnO and MnTe, and NiO and Fe₂O₃ with a U, came out at 0.7 to 1.4 times their measured conductivities, but Cr₂O₃ at 3.4 times.", "The strongest bonds set the cubic forces' share, which says little of a loosely held atom.", "The carriers' medians are weighted by the heat that each mode carries, and that of the free path needn't be the product of the other two. These medians follow whichever modes still carry the heat, so more scattering can raise them.", "Branches are counted from the lowest at each wavevector.", "The phonons' mesh has 315 wavevectors, and a listed mode's share of the heat is that of all its equivalent wavevectors together. The modes nearest Γ also stand for the longer waves that the mesh misses, so their shares, and those of the lowest frequencies, depend on the mesh.", "Tunnelling between branches is in the conductivity, and is left out of the shares of the heat and of the medians.", "The 4f levels of Dy, which scatter phonons and hold heat in a real crystal, are left out.", "The heat capacity and the diffusivity too are the vibrations' alone.", "Wavevectors q are in the reciprocal axes of the conventional cell.", "Our tests of these vibrations against measurement had no crystal with a partly filled 4f shell in the core.", "The remaining notes are on the crystal's structure and ground state.", "Dy is calculated as trivalent, with its 4f electrons held in the core, so their moment and levels are left out. Its PAW file is pslibrary's, regenerated with an added f projector that was set by agreement with VASP.", "In our tests on oxides, the gap in r²SCAN with a U missed measured ones by 0.5 eV on average, and was about as often too wide as too narrow.", "r²SCAN+U can choose the wrong magnetic order, or give one to a crystal that really has none."], "values": {"conductivity_W_per_m_K": 3.6, "conductivity_by_axis_W_per_m_K": {"a": 3.4, "b": 3.5, "c": 3.6}, "principal_conductivities_W_per_m_K": [3.4, 3.5, 3.9], "isotopically_pure_conductivity_W_per_m_K": 3.6, "conductivity_in_100_nm_grains_W_per_m_K": 2.7, "conductivity_by_axis_within_one_100_nm_grain_W_per_m_K": {"a": 2.6, "b": 2.7, "c": 2.7}, "frequency_below_which_heat_is_carried_in_100_nm_grains_cm-1": {"50%": 73, "90%": 266}, "percent_of_heat_by_the_lowest_three_branches_in_100_nm_grains": 68, "lattice_thermal_diffusivity_mm2_per_s": 1.0, "isochoric_heat_capacity_MJ_per_m3_K": 3.57, "heat_carriers": {"median_free_path_nm": 30, "median_speed_km_per_s": 3.0, "median_lifetime_ps": 7.9, "percent_of_heat_capacity_that_carries_half_the_heat": 0.41}, "frequency_below_which_heat_is_carried_cm-1": {"50%": 59, "90%": 216}, "percent_of_heat_by_frequency_cm-1": {"0 to 50": 31, "50 to 100": 49, "100 to 150": 6, "150 to 200": 2, "200 to 250": 4, "250 to 300": 2, "300 to 350": 1, "over 350": 5}, "percent_of_heat_by_branch": {"1": 25, "2": 25, "3": 27, "4": 3, "5": 2, "6": 1, "7 to 60": 18}, "modes_that_carry_the_most_heat": [{"branch": 3, "at": "q = (1/9, 0, 0)", "equivalent_wavevectors": 2, "frequency_cm-1": 52, "speed_km_per_s": 5.7, "lifetime_ps": 20, "percent_of_heat": 4.7}, {"branch": 3, "at": "q = (1/9, 0, −1/5)", "equivalent_wavevectors": 2, "frequency_cm-1": 48, "speed_km_per_s": 5.6, "lifetime_ps": 18, "percent_of_heat": 3.9}, {"branch": 3, "at": "q = (0, 1/7, 0)", "equivalent_wavevectors": 2, "frequency_cm-1": 50, "speed_km_per_s": 5.5, "lifetime_ps": 14, "percent_of_heat": 3.4}, {"branch": 3, "at": "q = (0, 1/7, 1/5)", "equivalent_wavevectors": 4, "frequency_cm-1": 76, "speed_km_per_s": 5.3, "lifetime_ps": 9.4, "percent_of_heat": 3.4}, {"branch": 3, "at": "q = (1/9, 1/7, 0)", "equivalent_wavevectors": 4, "frequency_cm-1": 74, "speed_km_per_s": 5.3, "lifetime_ps": 7.7, "percent_of_heat": 2.8}, {"branch": 3, "at": "q = (1/9, 1/7, −1/5)", "equivalent_wavevectors": 4, "frequency_cm-1": 73, "speed_km_per_s": 5.5, "lifetime_ps": 6.8, "percent_of_heat": 2.6}, {"branch": 3, "at": "q = (0, 0, 1/5)", "equivalent_wavevectors": 2, "frequency_cm-1": 55, "speed_km_per_s": 5.7, "lifetime_ps": 11, "percent_of_heat": 2.6}, {"branch": 2, "at": "q = (0, 1/7, 0)", "equivalent_wavevectors": 2, "frequency_cm-1": 32, "speed_km_per_s": 3.6, "lifetime_ps": 24, "percent_of_heat": 2.6}], "heat_capacity_weighted_anharmonic_linewidth_percent_of_frequency": 3.7, "cubic_forces_at_classical_thermal_displacements_percent_of_harmonic": 20, "four_phonon_percent_of_heat_carrying_phonons_scattering": 10, "tunnelling_percent_of_conductivity": 15}, "structure": {"cell": {"a": 5.211, "b": 5.541, "c": 9.083, "beta": 124.54}, "sites": [["Dy", "4e", 0.2296, 0.0717, 0.749], ["Ni", "2a", 0, 0, 0], ["Mn", "2d", 0.5, 0, 0.5], ["O", "4e", 0.1512, 0.1872, 0.4487], ["O", "4e", 0.2614, 0.7082, 0.444], ["O", "4e", 0.364, 0.0342, 0.2581]], "relaxed_in": "r²SCAN+U (U = 2.4 eV on Ni and 1.7 eV on Mn)", "starting_structure": "a calculated one from the Open Quantum Materials Database"}, "ground_state": {"method": "r²SCAN+U", "program": "our DFT code", "energy_above_hull_meV_per_atom": 0, "magnetic_order_without_4f_moments": "ferromagnetic"}, "notes_on_the_results": {"notes": ["The direction of the lowest principal value lies 18° from a.", "The conductivity would be 10% higher without four-phonon scattering, and unchanged in the relaxation-time approximation.", "Our own correction for the longest sound waves, which phono3py's mesh samples poorly, gives 16% of the conductivity.", "The grains' walls are taken to scatter every phonon. The conductivity in grains includes 0.54 W/(m K) of tunnelling, which was calculated again with the walls' scattering added to the modes' widths. The values by axis within one grain include tunnelling.", "Tunnelling isn't calculated again for the mean values without four-phonon scattering and with one isotope of each element, but is held at 0.54 W/(m K).", "By the fitted force constants, the lowest optical mode at Γ is 88 cm⁻¹, with 86% of its kinetic energy on Dy; and the lowest mode of the waves that double the cell, at q = (0, 0, 1/2), is 66 cm⁻¹, moving the atoms mostly along a, with 70% of its kinetic energy on Dy and 14% on O. A mode can be low because its atoms are heavy, so these shares needn't show which atom is held most loosely.", "A separate calculation of its harmonic spectrum, by frozen waves, found no imaginary mode at its own wavevectors."]}, "run_times": {"this_property": ["Drawing of randomly displaced supercells: 2 s on 4 vCPUs (AMD EPYC).", "Our DFT code, r²SCAN+U single point, 74 runs (spin-polarised): from 17 s (60 atoms, 2×2×2 k-mesh) to 64 s (100 atoms, 6 k-points) on 16 vCPUs (AMD EPYC), summing to 40 min.", "Our DFT code, PBEsol+U single point (20 atoms, 48 k-points, spin-polarised): 25 s on 4 vCPUs (AMD EPYC).", "Our DFT code, PBEsol+U single point (20 atoms, 200 k-points, spin-polarised): 28 s on 16 vCPUs (AMD EPYC).", "Our DFT code, PBEsol+U relaxation (20 atoms, 48 k-points, spin-polarised, 6 steps): 51 s on 16 vCPUs (AMD EPYC).", "Our DFT code, PBEsol+U single point with band energies, 4 runs (20 atoms, 200 k-points, spin-polarised): from 30 s (bands at 10 k-points) to 40 s (bands at 115 k-points) on 16 vCPUs (AMD EPYC), summing to 2.2 min.", "Our DFT code, PBEsol+U DFPT permittivity and Born charges with their ground state (20 atoms, 72 k-points, 384-point k-mesh for the field's response in a reduced basis, spin-polarised): 6.1 min on 16 vCPUs (AMD EPYC).", "phono3py and FourPhonon, phonon Boltzmann transport with three-phonon scattering and randomly sampled four-phonon processes, after a fit of force constants to given forces (20 atoms, 315 three-phonon q-points): 7.0 min on 16 vCPUs (AMD EPYC).", "Together these used 15 vCPU-hours."]}}